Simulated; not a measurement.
{"material": "MoPt₂Si₃ on BeTe(001)", "family": "metallic compounds on III–V and II–VI semiconductors", "design": {"semiconductor": "BeTe", "face": "(001)", "contact": "MoPt2Si3"}, "name": "MoPt₂Si₃ on BeTe(001)", "semiconductor": "BeTe", "semiconductor_face": "(001)", "contact": "MoPt2Si3", "contact_structure": "relaxed from COD 1563776", "contact_space_group": "Pmc2_1", "spin": "none, so any magnetic order is left out", "terminating_element": null, "segregated_element": null, "method": "Periodic cells of alternating semiconductor and contact, each with two interfaces and its own orientation of the contact, which takes the strain. The learned potential PET-MAD chose each cell's endings and arrangement. Our DFT code then relaxed all but the semiconductor's middle in r²SCAN (PAW, 480 eV). A barrier joins r²SCAN's Fermi level to the bulk's HSE06 band edges through the electrostatic potential in that middle, with spin–orbit coupling in the valence edge. It and the interface energy are means of the cell's two interfaces. The interface energy is against the bulk semiconductor and the strained contact, whose strain energy is the learned potential's, at the chemical potentials given, which are in the middle of any range that is left free, and against the pure element for any added atoms. That with no reservoir has each cell at the potentials that favour it least, of those that the two crystals allow. A relaxation has settled once its forces are under 0.12 eV/Å and the next step promises under 0.03 eV, or once they are under 0.35 eV/Å and two steps have gained under 0.03 eV.", "check_against_measurements": {"summary": "This method failed its comparison with measurements on such contacts. Against 47 published barriers of cleanly laid contacts on III–V crystals, nearly all pure metals and two on an antimony-covered face, it was 0.30 eV off (root mean square), and 0.19 eV too low on average. The difference between two contacts on one crystal was 0.22 eV off, which is worse than the 0.17 eV of predicting none, though the difference between two semiconductors under one metal did beat that. These compounds, the ordered alloys and interface energies are unchecked. So these values are this method's, and aren't known to be a real contact's.", "properties": {}}, "notes": ["every interface is clean and at 0 K; the search lets the outer 3 to 4 Å of each crystal mix, which for a reactive metal can take up most or all of the contact, as that may be only 11 Å thick", "the search is short and can miss the lowest arrangement, and the barriers have no image lowering or band bending", "the k-mesh is shifted to leave out the zone's centre, so states at a band's very edge aren't sampled; a negative barrier means that the Fermi level lies in the band, and its size is rough", "VASP supplied the band edges' small steps from the k-mesh to the true extrema, and the spin–orbit shift", "the comparison with measurements above has no II–VI crystal; in a separate one, electron barriers on ZnS, ZnTe and CdTe were nearly 0.4 eV too low"], "caution": "Some of these results are doubtful; see the notes after them.", "electron_barrier_eV": 1.92, "hole_barrier_eV": 0.49, "hse06_band_gap_eV": 2.41, "interface_energy_J_per_m2": 1.23, "interface_energy_with_no_reservoir_J_per_m2": 2.73, "values_are": "means over the cells", "cells_without_a_result": 0, "barrier_standard_error_eV": 0.25, "barrier_standard_error_is": "from the difference between a cell's two interfaces", "chemical_potentials_against_the_elements_eV": {"Be": -0.47, "Te": -0.47, "Mo": -1.29, "Pt": -0.65, "Si": -0.43}, "cells": [{"contact_face": "(010)", "contact_strains_percent": [2.7, -2.4], "area_angstrom2": 96.1, "formula": "Be45Mo10Pt36Si40Te42", "electron_barrier_eV": 1.78, "hole_barrier_eV": 0.62, "interface_energy_J_per_m2": 1.21, "k_mesh": [4, 4, 1], "largest_force_eV_per_angstrom": 0.043, "relaxation_settled": true, "thickest_mixed_layer_angstrom": 0.1, "contact_atoms": 86, "contact_atoms_over_3.6_angstrom_from_the_semiconductors": 52, "structure_from_the_learned_potential": {"lattice_angstrom": [[4.002, 8.005, 0.0], [-8.005, 8.005, 0.0], [-3.142, 0.07, 34.143]], "species": ["Pt", "Pt", "Pt", "Pt", "Pt", "Pt", "Pt", "Pt", "Pt", "Pt", "Si", "Si", "Si", "Si", "Si", "Si", "Si", "Pt", "Si", "Si", "Si", "Pt", "Pt", "Pt", "Pt", "Be", "Pt", "Be", "Be", "Te", "Te", "Te", "Te", "Te", "Te", "Be", "Be", "Be", "Be", "Be", "Be", "Te", "Te", "Te", "Te", "Te", "Te", "Be", "Be", "Be", "Be", "Be", "Be", "Te", "Te", "Te", "Te", "Te", "Te", "Be", "Be", "Be", "Be", "Be", "Be", "Te", "Te", "Te", "Te", "Te", "Te", "Be", "Be", "Be", "Be", "Be", "Be", "Te", "Te", "Te", "Te", "Te", "Te", "Be", "Be", "Be", "Be", "Be", "Be", "Te", "Te", "Te", "Te", "Te", "Te", "Be", "Be", "Be", "Be", "Be", "Be", "Te", "Te", "Te", "Te", "Te", "Te", "Be", "Be", "Be", "Be", "Be", "Be", "Pt", "Pt", "Pt", "Pt", "Pt", "Pt", "Pt", "Pt", "Pt", "Pt", "Si", "Si", "Si", "Si", "Si", "Si", "Si", "Si", "Si", "Si", "Pt", "Pt", "Pt", "Pt", "Pt", "Mo", "Mo", "Mo", "Mo", "Mo", "Si", "Si", "Si", "Si", "Si", "Si", "Si", "Si", "Si", "Si", "Mo", "Mo", "Mo", "Mo", "Mo", "Pt", "Pt", "Pt", "Pt", "Pt", "Si", "Si", "Si", "Si", "Si", "Si", "Si", "Si", "Si", "Si"], "cartesian_positions_angstrom": [[-2.462, 7.191, -13.969], [-1.692, 13.604, -13.933], [-4.795, 11.994, -13.873], [-0.171, 2.33, -13.901], [0.758, 8.851, -13.834], [1.981, 6.42, -13.525], [-6.842, 8.017, -13.361], [-1.164, 4.819, -13.363], [-3.699, 9.525, -13.287], [-0.49, 11.2, -13.281], [1.145, 3.892, -12.597], [-1.317, 8.842, -12.454], [-4.539, 7.243, -12.438], [-2.202, 2.737, -12.414], [-3.517, 13.438, -12.255], [-1.408, 6.584, -11.637], [1.131, 7.969, -11.596], [-3.468, 5.28, -11.686], [0.309, 1.528, -11.554], [-4.29, 11.059, -11.514], [-1.618, 12.373, -11.219], [3.414, 7.215, -11.204], [0.671, 5.682, -11.14], [-5.423, 8.96, -11.012], [-2.216, 10.141, -10.654], [1.689, 3.16, -10.492], [2.227, 9.696, -10.347], [-2.5, 5.893, -9.725], [2.129, 6.174, -9.516], [-2.042, 8.034, -8.655], [-5.943, 7.828, -8.606], [-2.0, 3.868, -8.59], [-2.038, 11.986, -8.566], [1.931, 4.093, -8.354], [2.072, 8.098, -8.196], [-4.025, 7.999, -7.172], [-0.009, 11.934, -7.162], [-7.809, 8.068, -7.057], [-0.113, 8.024, -7.087], [-3.992, 11.973, -7.076], [-0.095, 4.016, -7.029], [0.021, 2.03, -5.624], [-0.04, 6.028, -5.664], [-0.032, 10.006, -5.664], [-3.991, 5.972, -5.72], [-3.993, 9.976, -5.676], [-3.97, 14.01, -5.672], [-2.001, 14.008, -4.245], [-6.004, 10.006, -4.245], [2.001, 6.004, -4.245], [-2.001, 2.001, -4.245], [-2.001, 6.004, -4.245], [-2.001, 10.006, -4.245], [-6.004, 8.005, -2.83], [-6.004, 12.007, -2.83], [2.001, 8.005, -2.83], [-2.001, 4.002, -2.83], [-2.001, 8.005, -2.83], [-2.001, 12.007, -2.83], [-4.002, 4.002, -1.415], [-4.002, 8.005, -1.415], [-4.002, 12.007, -1.415], [0.0, 0.0, -1.415], [0.0, 4.002, -1.415], [0.0, 8.005, -1.415], [-4.002, 6.004, 0.0], [-4.002, 10.006, 0.0], [-4.002, 14.008, 0.0], [0.0, 2.001, 0.0], [0.0, 6.004, 0.0], [0.0, 10.006, 0.0], [-2.001, 2.001, 1.415], [-2.001, 6.004, 1.415], [-2.001, 10.006, 1.415], [-6.004, 6.004, 1.415], [-6.004, 10.006, 1.415], [2.001, 6.004, 1.415], [-2.001, 4.002, 2.83], [-2.001, 8.005, 2.83], [-2.001, 12.007, 2.83], [-6.004, 8.005, 2.83], [-6.004, 12.007, 2.83], [2.001, 8.005, 2.83], [0.0, 0.0, 4.245], [0.0, 4.002, 4.245], [0.0, 8.005, 4.245], [-4.002, 4.002, 4.245], [-4.002, 8.005, 4.245], [-4.002, 12.007, 4.245], [0.01, 1.992, 5.685], [-0.002, 6.007, 5.709], [0.039, 9.999, 5.661], [-3.959, 6.007, 5.652], [-4.041, 10.002, 5.651], [-4.06, 14.014, 5.639], [-6.022, 6.035, 6.947], [-2.011, 9.979, 6.986], [-1.972, 2.009, 7.12], [-6.004, 10.027, 7.157], [1.994, 6.014, 7.157], [-1.998, 5.959, 7.164], [-2.034, 12.03, 8.257], [-6.041, 7.942, 8.422], [-1.937, 8.057, 8.464], [1.902, 4.039, 8.56], [-1.888, 3.912, 8.628], [2.005, 8.008, 8.623], [-4.072, 4.17, 9.57], [-7.901, 8.064, 10.108], [-0.087, 8.04, 10.241], [-2.373, 12.761, 10.553], [-5.609, 11.348, 10.777], [-3.339, 6.754, 10.878], [0.029, 4.035, 10.916], [-5.701, 7.15, 11.016], [-2.328, 8.85, 11.053], [-4.6, 13.692, 11.126], [0.721, 10.433, 11.124], [1.99, 8.029, 11.413], [-6.835, 9.574, 11.632], [-4.337, 4.871, 11.64], [-1.137, 6.444, 11.633], [-3.572, 11.23, 11.724], [1.203, 5.713, 12.245], [-4.471, 8.938, 12.272], [-1.957, 4.102, 12.34], [-1.227, 10.485, 12.44], [-3.594, 15.291, 12.51], [0.426, 3.236, 13.192], [-1.967, 8.021, 13.285], [-5.189, 6.46, 13.304], [1.263, 9.57, 13.272], [-4.357, 12.794, 13.347], [0.434, 7.31, 13.921], [-2.821, 5.71, 13.965], [-5.237, 10.49, 13.995], [-1.973, 12.138, 14.021], [-0.432, 0.903, 13.999], [-1.591, 3.298, 14.866], [-4.009, 8.097, 14.911], [1.588, 4.89, 14.872], [-0.793, 9.682, 14.905], [-3.214, 14.497, 14.938], [0.031, 12.062, 15.32], [-6.4, 8.874, 15.321], [-0.79, 5.694, 15.243], [-3.198, 10.48, 15.294], [2.404, 7.262, 15.3], [1.215, 9.681, 16.472], [-5.185, 6.479, 16.495], [0.403, 3.265, 16.445], [-1.986, 8.077, 16.469], [-4.412, 12.874, 16.496], [-0.402, 0.876, 16.886], [-2.788, 5.682, 16.853], [-5.204, 10.481, 16.895], [0.411, 7.287, 16.846], [-2.008, 12.088, 16.907], [-1.597, 3.284, 17.842], [-3.976, 8.109, 17.833], [1.574, 4.867, 17.826], [-0.811, 9.698, 17.836], [-3.207, 14.495, 17.846], [0.05, 12.013, 18.454], [-6.365, 8.812, 18.476], [-0.742, 5.593, 18.425], [-3.176, 10.426, 18.5], [2.431, 7.194, 18.474], [-0.781, 1.636, 19.346], [-3.149, 6.455, 19.299], [-5.61, 11.246, 19.386], [0.058, 8.05, 19.312], [-2.396, 12.873, 19.385]]}, "structure_relaxed_in_r2scan": {"lattice_angstrom": [[4.002, 8.005, 0.0], [-8.005, 8.005, 0.0], [-3.13, 0.041, 34.096]], "species": ["Pt", "Pt", "Pt", "Pt", "Pt", "Pt", "Pt", "Pt", "Pt", "Pt", "Si", "Si", "Si", "Si", "Si", "Si", "Si", "Pt", "Si", "Si", "Si", "Pt", "Pt", "Pt", "Pt", "Be", "Pt", "Be", "Be", "Te", "Te", "Te", "Te", "Te", "Te", "Be", "Be", "Be", "Be", "Be", "Be", "Te", "Te", "Te", "Te", "Te", "Te", "Be", "Be", "Be", "Be", "Be", "Be", "Te", "Te", "Te", "Te", "Te", "Te", "Be", "Be", "Be", "Be", "Be", "Be", "Te", "Te", "Te", "Te", "Te", "Te", "Be", "Be", "Be", "Be", "Be", "Be", "Te", "Te", "Te", "Te", "Te", "Te", "Be", "Be", "Be", "Be", "Be", "Be", "Te", "Te", "Te", "Te", "Te", "Te", "Be", "Be", "Be", "Be", "Be", "Be", "Te", "Te", "Te", "Te", "Te", "Te", "Be", "Be", "Be", "Be", "Be", "Be", "Pt", "Pt", "Pt", "Pt", "Pt", "Pt", "Pt", "Pt", "Pt", "Pt", "Si", "Si", "Si", "Si", "Si", "Si", "Si", "Si", "Si", "Si", "Pt", "Pt", "Pt", "Pt", "Pt", "Mo", "Mo", "Mo", "Mo", "Mo", "Si", "Si", "Si", "Si", "Si", "Si", "Si", "Si", "Si", "Si", "Mo", "Mo", "Mo", "Mo", "Mo", "Pt", "Pt", "Pt", "Pt", "Pt", "Si", "Si", "Si", "Si", "Si", "Si", "Si", "Si", "Si", "Si"], "cartesian_positions_angstrom": [[-2.441, 7.245, -13.98], [-1.698, 13.659, -13.97], [-4.802, 12.031, -13.842], [-0.168, 2.366, -13.88], [0.749, 8.877, -13.87], [1.96, 6.438, -13.519], [-6.888, 8.039, -13.343], [-1.206, 4.845, -13.343], [-3.726, 9.542, -13.286], [-0.514, 11.258, -13.246], [1.141, 3.928, -12.589], [-1.324, 8.897, -12.475], [-4.487, 7.18, -12.477], [-2.207, 2.72, -12.442], [-3.515, 13.514, -12.34], [-1.434, 6.627, -11.664], [1.082, 8.015, -11.615], [-3.446, 5.255, -11.593], [0.305, 1.498, -11.482], [-4.391, 10.925, -11.449], [-1.655, 12.44, -11.226], [3.353, 7.197, -11.204], [0.661, 5.734, -11.176], [-5.415, 8.792, -11.001], [-2.232, 10.201, -10.674], [1.605, 3.157, -10.497], [2.171, 9.703, -10.36], [-2.441, 5.946, -9.685], [2.036, 6.089, -9.466], [-2.031, 8.075, -8.619], [-5.928, 7.839, -8.543], [-2.005, 3.874, -8.584], [-2.034, 12.018, -8.575], [1.929, 4.021, -8.324], [2.087, 8.064, -8.226], [-3.994, 8.007, -7.133], [-0.001, 11.944, -7.155], [-7.826, 8.061, -7.042], [-0.094, 8.023, -7.076], [-3.986, 11.968, -7.07], [-0.102, 4.006, -7.016], [0.014, 2.02, -5.614], [-0.038, 6.023, -5.659], [-0.021, 10.009, -5.663], [-3.989, 5.975, -5.708], [-3.991, 9.982, -5.661], [-3.97, 14.004, -5.669], [-2.001, 14.008, -4.245], [-6.004, 10.006, -4.245], [2.001, 6.004, -4.245], [-2.001, 2.001, -4.245], [-2.001, 6.004, -4.245], [-2.001, 10.006, -4.245], [-6.004, 8.005, -2.83], [-6.004, 12.007, -2.83], [2.001, 8.005, -2.83], [-2.001, 4.002, -2.83], [-2.001, 8.005, -2.83], [-2.001, 12.007, -2.83], [-4.002, 4.002, -1.415], [-4.002, 8.005, -1.415], [-4.002, 12.007, -1.415], [0.0, 0.0, -1.415], [0.0, 4.002, -1.415], [0.0, 8.005, -1.415], [-4.002, 6.004, 0.0], [-4.002, 10.006, 0.0], [-4.002, 14.008, 0.0], [0.0, 2.001, 0.0], [0.0, 6.004, 0.0], [0.0, 10.006, 0.0], [-2.001, 2.001, 1.415], [-2.001, 6.004, 1.415], [-2.001, 10.006, 1.415], [-6.004, 6.004, 1.415], [-6.004, 10.006, 1.415], [2.001, 6.004, 1.415], [-2.001, 4.002, 2.83], [-2.001, 8.005, 2.83], [-2.001, 12.007, 2.83], [-6.004, 8.005, 2.83], [-6.004, 12.007, 2.83], [2.001, 8.005, 2.83], [0.0, 0.0, 4.245], [0.0, 4.002, 4.245], [0.0, 8.005, 4.245], [-4.002, 4.002, 4.245], [-4.002, 8.005, 4.245], [-4.002, 12.007, 4.245], [0.011, 1.99, 5.69], [0.002, 6.011, 5.712], [0.046, 10.008, 5.658], [-3.951, 6.006, 5.649], [-4.033, 10.007, 5.654], [-4.057, 14.014, 5.64], [-6.012, 6.027, 6.936], [-1.996, 10.009, 6.979], [-1.97, 2.027, 7.13], [-6.004, 10.008, 7.161], [1.993, 6.011, 7.169], [-1.985, 5.999, 7.165], [-2.065, 12.046, 8.26], [-5.984, 7.912, 8.407], [-1.95, 8.107, 8.458], [1.896, 4.025, 8.561], [-1.904, 3.937, 8.643], [2.031, 8.022, 8.628], [-4.105, 4.232, 9.562], [-7.845, 8.004, 10.115], [-0.104, 8.048, 10.253], [-2.346, 12.778, 10.578], [-5.639, 11.358, 10.795], [-3.353, 6.742, 10.816], [-0.017, 4.01, 10.854], [-5.707, 7.138, 11.009], [-2.328, 8.809, 11.054], [-4.605, 13.683, 11.122], [0.742, 10.414, 11.128], [1.977, 8.024, 11.397], [-6.833, 9.558, 11.65], [-4.288, 4.868, 11.639], [-1.146, 6.434, 11.615], [-3.585, 11.229, 11.698], [1.188, 5.68, 12.185], [-4.472, 8.924, 12.251], [-1.948, 4.114, 12.337], [-1.253, 10.504, 12.378], [-3.591, 15.286, 12.482], [0.425, 3.221, 13.174], [-1.952, 7.993, 13.287], [-5.181, 6.436, 13.299], [1.25, 9.566, 13.273], [-4.337, 12.756, 13.345], [0.46, 7.3, 13.871], [-2.821, 5.707, 13.957], [-5.239, 10.474, 13.971], [-1.967, 12.131, 13.992], [-0.452, 0.893, 13.958], [-1.586, 3.301, 14.854], [-4.011, 8.096, 14.9], [1.582, 4.874, 14.856], [-0.795, 9.68, 14.886], [-3.216, 14.5, 14.922], [0.027, 12.067, 15.303], [-6.415, 8.874, 15.291], [-0.789, 5.709, 15.206], [-3.2, 10.483, 15.268], [2.409, 7.249, 15.285], [1.201, 9.697, 16.456], [-5.189, 6.482, 16.473], [0.398, 3.263, 16.414], [-1.981, 8.076, 16.43], [-4.417, 12.877, 16.466], [-0.413, 0.883, 16.859], [-2.79, 5.69, 16.835], [-5.211, 10.489, 16.869], [0.414, 7.299, 16.809], [-2.013, 12.091, 16.879], [-1.59, 3.295, 17.834], [-3.967, 8.12, 17.806], [1.572, 4.867, 17.804], [-0.819, 9.694, 17.817], [-3.208, 14.49, 17.828], [0.053, 11.989, 18.416], [-6.357, 8.791, 18.412], [-0.726, 5.576, 18.379], [-3.183, 10.427, 18.463], [2.436, 7.185, 18.41], [-0.794, 1.628, 19.321], [-3.156, 6.451, 19.265], [-5.616, 11.231, 19.358], [0.057, 8.043, 19.279], [-2.388, 12.853, 19.346]]}}, {"contact_face": "(010)", "contact_strains_percent": [2.9, -2.6], "area_angstrom2": 96.1, "formula": "Be46Mo10Pt36Si40Te42", "electron_barrier_eV": 2.05, "hole_barrier_eV": 0.36, "interface_energy_J_per_m2": 1.25, "rough_electron_barriers_at_the_semiconductors_upper_and_lower_faces_from_the_field_in_its_middle_eV": [1.54, 2.56], "depth_of_the_deepest_atom_whose_bonding_differs_from_the_bulks_angstrom": 5.7, "k_mesh": [6, 2, 1], "largest_force_eV_per_angstrom": 0.099, "relaxation_settled": true, "thickest_mixed_layer_angstrom": 0.1, "contact_atoms": 86, "contact_atoms_over_3.6_angstrom_from_the_semiconductors": 48, "structure_from_the_learned_potential": {"lattice_angstrom": [[4.002, 4.002, 0.0], [-12.007, 12.007, 0.0], [-4.724, 0.507, 34.427]], "species": ["Pt", "Pt", "Pt", "Pt", "Pt", "Pt", "Pt", "Pt", "Pt", "Pt", "Si", "Si", "Si", "Si", "Si", "Si", "Si", "Si", "Si", "Si", "Pt", "Pt", "Pt", "Pt", "Pt", "Be", "Pt", "Be", "Be", "Te", "Te", "Te", "Te", "Te", "Te", "Be", "Be", "Be", "Be", "Be", "Te", "Te", "Te", "Te", "Te", "Te", "Be", "Be", "Be", "Be", "Be", "Be", "Te", "Te", "Te", "Te", "Te", "Te", "Be", "Be", "Be", "Be", "Be", "Be", "Te", "Te", "Te", "Te", "Te", "Te", "Be", "Be", "Be", "Be", "Be", "Be", "Te", "Te", "Te", "Te", "Te", "Te", "Be", "Be", "Be", "Be", "Be", "Be", "Te", "Te", "Te", "Te", "Te", "Te", "Be", "Be", "Be", "Be", "Be", "Be", "Te", "Te", "Te", "Te", "Te", "Te", "Be", "Be", "Be", "Be", "Be", "Be", "Be", "Pt", "Pt", "Pt", "Be", "Pt", "Pt", "Pt", "Pt", "Pt", "Pt", "Pt", "Si", "Si", "Si", "Si", "Si", "Si", "Si", "Si", "Si", "Si", "Pt", "Pt", "Pt", "Pt", "Pt", "Mo", "Mo", "Mo", "Mo", "Mo", "Si", "Si", "Si", "Si", "Si", "Si", "Si", "Si", "Si", "Si", "Mo", "Mo", "Mo", "Mo", "Mo", "Pt", "Pt", "Pt", "Pt", "Pt", "Si", "Si", "Si", "Si", "Si", "Si", "Si", "Si", "Si", "Si"], "cartesian_positions_angstrom": [[3.19, 3.05, -14.144], [-1.541, 7.844, -14.075], [-4.069, 10.2, -13.994], [0.823, 5.483, -13.976], [-6.444, 12.59, -13.833], [1.1, 1.146, -13.562], [-8.615, 10.776, -13.482], [-3.689, 5.971, -13.464], [-1.296, 3.626, -13.468], [-6.184, 8.254, -13.423], [-6.009, 10.61, -12.554], [1.371, 3.591, -12.537], [-3.329, 8.446, -12.514], [-0.972, 6.142, -12.415], [-8.366, 13.301, -12.483], [3.74, 3.893, -11.801], [1.41, 6.564, -11.683], [-0.934, 8.757, -11.628], [-6.021, 13.741, -11.658], [-3.147, 11.049, -11.519], [-0.164, 2.212, -11.296], [-9.933, 12.078, -11.162], [-7.663, 9.422, -11.208], [-2.552, 4.98, -11.106], [-4.715, 7.152, -11.122], [-2.412, 7.223, -10.442], [-4.967, 9.961, -10.494], [1.41, 1.898, -9.728], [-1.604, 1.94, -9.597], [-5.483, 12.317, -9.518], [-5.648, 8.011, -8.753], [-2.029, 4.042, -8.54], [1.957, 3.904, -8.462], [-10.002, 11.861, -8.453], [-1.925, 8.271, -8.401], [-8.362, 11.964, -6.693], [-0.026, 4.067, -7.072], [0.022, 8.029, -7.081], [-3.859, 8.074, -6.988], [3.95, 3.98, -7.089], [-8.006, 9.917, -5.706], [-8.001, 14.044, -5.636], [-3.978, 6.005, -5.644], [-4.014, 10.071, -5.667], [-0.02, 2.009, -5.687], [0.012, 6.021, -5.652], [-2.001, 10.006, -4.245], [-6.004, 10.006, -4.245], [2.001, 6.004, -4.245], [-2.001, 6.004, -4.245], [-6.004, 14.008, -4.245], [2.001, 2.001, -4.245], [-6.004, 8.005, -2.83], [-6.004, 12.007, -2.83], [-2.001, 4.002, -2.83], [-2.001, 8.005, -2.83], [-10.006, 12.007, -2.83], [2.001, 4.002, -2.83], [0.0, 8.005, -1.415], [-4.002, 8.005, -1.415], [4.002, 4.002, -1.415], [0.0, 4.002, -1.415], [-4.002, 12.007, -1.415], [-8.005, 12.007, -1.415], [-4.002, 6.004, 0.0], [-4.002, 10.006, 0.0], [0.0, 2.001, 0.0], [0.0, 6.004, 0.0], [-8.005, 10.006, 0.0], [-8.005, 14.008, 0.0], [2.001, 6.004, 1.415], [-2.001, 6.004, 1.415], [-6.004, 14.008, 1.415], [2.001, 2.001, 1.415], [-2.001, 10.006, 1.415], [-6.004, 10.006, 1.415], [-2.001, 4.002, 2.83], [-2.001, 8.005, 2.83], [-10.006, 12.007, 2.83], [2.001, 4.002, 2.83], [-6.004, 8.005, 2.83], [-6.004, 12.007, 2.83], [4.002, 4.002, 4.245], [0.0, 4.002, 4.245], [-4.002, 12.007, 4.245], [-8.005, 12.007, 4.245], [0.0, 8.005, 4.245], [-4.002, 8.005, 4.245], [-0.011, 1.978, 5.624], [-0.076, 6.021, 5.659], [-8.013, 10.02, 5.681], [-8.011, 14.01, 5.67], [-3.989, 6.006, 5.724], [-3.92, 9.992, 5.662], [-2.042, 2.017, 6.967], [-5.929, 9.991, 7.005], [-10.035, 13.965, 7.042], [-10.037, 10.009, 7.1], [-5.96, 6.016, 7.19], [-2.025, 5.991, 7.213], [1.862, 4.013, 8.257], [-5.993, 11.971, 8.345], [-5.874, 8.075, 8.495], [-2.073, 3.903, 8.473], [-1.94, 8.028, 8.696], [-10.062, 12.062, 8.703], [3.671, 3.853, 9.734], [0.117, 7.606, 10.234], [-4.212, 8.571, 10.28], [-4.78, 12.394, 10.382], [1.036, 3.75, 10.55], [-6.442, 10.927, 10.584], [-8.772, 13.111, 10.787], [-6.57, 8.573, 11.084], [-1.347, 3.646, 11.092], [0.844, 1.307, 11.178], [-1.621, 5.984, 11.205], [-8.712, 10.726, 11.213], [-3.994, 5.841, 11.302], [-2.321, 8.136, 11.467], [-4.398, 10.398, 11.732], [0.532, 5.731, 11.757], [2.981, 3.159, 11.772], [-6.798, 12.861, 11.878], [-5.979, 6.583, 12.456], [-10.65, 11.324, 12.597], [-1.006, 1.757, 12.592], [-3.297, 4.058, 12.618], [-8.264, 8.96, 12.732], [-5.691, 9.154, 13.369], [-0.745, 4.355, 13.384], [-3.249, 6.83, 13.39], [-8.039, 11.57, 13.467], [1.578, 1.937, 13.446], [1.697, 4.383, 14.106], [-0.81, 6.86, 14.063], [-3.202, 9.257, 14.095], [-5.556, 11.592, 14.187], [-8.008, 14.059, 14.226], [-0.367, 2.432, 15.047], [-2.755, 4.811, 14.99], [-5.188, 7.233, 14.989], [-7.585, 9.635, 15.096], [-9.963, 12.009, 15.082], [3.582, 3.969, 15.573], [1.119, 6.314, 15.419], [-1.261, 8.763, 15.438], [-3.646, 11.146, 15.527], [-6.08, 13.521, 15.52], [1.57, 1.943, 16.58], [-0.897, 4.316, 16.65], [-3.251, 6.757, 16.523], [-5.639, 9.117, 16.619], [-8.103, 11.523, 16.722], [1.611, 4.438, 17.03], [-0.773, 6.85, 17.009], [-3.15, 9.243, 17.039], [-5.58, 11.628, 17.092], [-7.972, 14.029, 17.118], [-0.322, 2.365, 17.998], [-2.796, 4.89, 17.991], [-5.096, 7.2, 17.984], [-7.531, 9.597, 18.031], [-10.03, 12.078, 18.069], [3.518, 3.947, 18.712], [1.149, 6.376, 18.615], [-1.231, 8.775, 18.672], [-3.623, 11.148, 18.689], [-6.046, 13.543, 18.715], [0.924, 3.816, 19.431], [-1.455, 6.253, 19.477], [-3.832, 8.632, 19.484], [-6.229, 10.982, 19.507], [-8.684, 13.393, 19.558]]}, "structure_relaxed_in_r2scan": {"lattice_angstrom": [[4.002, 4.002, 0.0], [-12.007, 12.007, 0.0], [-4.758, 0.625, 34.44]], "species": ["Pt", "Pt", "Pt", "Pt", "Pt", "Pt", "Pt", "Pt", "Pt", "Pt", "Si", "Si", "Si", "Si", "Si", "Si", "Si", "Si", "Si", "Si", "Pt", "Pt", "Pt", "Pt", "Pt", "Be", "Pt", "Be", "Be", "Te", "Te", "Te", "Te", "Te", "Te", "Be", "Be", "Be", "Be", "Be", "Te", "Te", "Te", "Te", "Te", "Te", "Be", "Be", "Be", "Be", "Be", "Be", "Te", "Te", "Te", "Te", "Te", "Te", "Be", "Be", "Be", "Be", "Be", "Be", "Te", "Te", "Te", "Te", "Te", "Te", "Be", "Be", "Be", "Be", "Be", "Be", "Te", "Te", "Te", "Te", "Te", "Te", "Be", "Be", "Be", "Be", "Be", "Be", "Te", "Te", "Te", "Te", "Te", "Te", "Be", "Be", "Be", "Be", "Be", "Be", "Te", "Te", "Te", "Te", "Te", "Te", "Be", "Be", "Be", "Be", "Be", "Be", "Be", "Pt", "Pt", "Pt", "Be", "Pt", "Pt", "Pt", "Pt", "Pt", "Pt", "Pt", "Si", "Si", "Si", "Si", "Si", "Si", "Si", "Si", "Si", "Si", "Pt", "Pt", "Pt", "Pt", "Pt", "Mo", "Mo", "Mo", "Mo", "Mo", "Si", "Si", "Si", "Si", "Si", "Si", "Si", "Si", "Si", "Si", "Mo", "Mo", "Mo", "Mo", "Mo", "Pt", "Pt", "Pt", "Pt", "Pt", "Si", "Si", "Si", "Si", "Si", "Si", "Si", "Si", "Si", "Si"], "cartesian_positions_angstrom": [[3.17, 2.906, -14.171], [-1.475, 7.719, -14.037], [-4.021, 10.129, -13.997], [0.736, 5.381, -13.949], [-6.524, 12.503, -13.726], [1.069, 1.011, -13.621], [-8.582, 10.572, -13.531], [-3.671, 5.917, -13.535], [-1.265, 3.439, -13.53], [-6.167, 8.226, -13.51], [-5.926, 10.516, -12.531], [1.31, 3.453, -12.632], [-3.301, 8.321, -12.595], [-0.844, 6.126, -12.267], [-8.466, 13.214, -12.459], [3.652, 3.719, -11.856], [1.506, 6.687, -11.56], [-0.965, 8.742, -11.663], [-5.942, 13.663, -11.611], [-3.152, 10.881, -11.689], [-0.132, 2.041, -11.321], [-10.055, 12.013, -11.197], [-7.596, 9.237, -11.223], [-2.615, 5.083, -11.138], [-4.73, 7.156, -11.168], [-2.407, 7.369, -10.425], [-4.918, 9.917, -10.45], [1.453, 1.921, -9.706], [-1.549, 1.939, -9.549], [-5.45, 12.277, -9.452], [-5.672, 7.928, -8.759], [-2.03, 4.074, -8.569], [1.992, 3.906, -8.432], [-9.983, 11.887, -8.469], [-1.952, 8.189, -8.303], [-8.342, 11.972, -6.706], [-0.018, 4.072, -7.075], [0.053, 8.045, -7.065], [-3.912, 8.081, -6.97], [3.984, 3.978, -7.059], [-8.003, 9.921, -5.708], [-7.991, 14.036, -5.633], [-3.984, 6.015, -5.634], [-4.025, 10.073, -5.651], [-0.018, 2.016, -5.686], [0.013, 6.026, -5.655], [-2.001, 10.006, -4.245], [-6.004, 10.006, -4.245], [2.001, 6.004, -4.245], [-2.001, 6.004, -4.245], [-6.004, 14.008, -4.245], [2.001, 2.001, -4.245], [-6.004, 8.005, -2.83], [-6.004, 12.007, -2.83], [-2.001, 4.002, -2.83], [-2.001, 8.005, -2.83], [-10.006, 12.007, -2.83], [2.001, 4.002, -2.83], [0.0, 8.005, -1.415], [-4.002, 8.005, -1.415], [4.002, 4.002, -1.415], [0.0, 4.002, -1.415], [-4.002, 12.007, -1.415], [-8.005, 12.007, -1.415], [-4.002, 6.004, 0.0], [-4.002, 10.006, 0.0], [0.0, 2.001, 0.0], [0.0, 6.004, 0.0], [-8.005, 10.006, 0.0], [-8.005, 14.008, 0.0], [2.001, 6.004, 1.415], [-2.001, 6.004, 1.415], [-6.004, 14.008, 1.415], [2.001, 2.001, 1.415], [-2.001, 10.006, 1.415], [-6.004, 10.006, 1.415], [-2.001, 4.002, 2.83], [-2.001, 8.005, 2.83], [-10.006, 12.007, 2.83], [2.001, 4.002, 2.83], [-6.004, 8.005, 2.83], [-6.004, 12.007, 2.83], [4.002, 4.002, 4.245], [0.0, 4.002, 4.245], [-4.002, 12.007, 4.245], [-8.005, 12.007, 4.245], [0.0, 8.005, 4.245], [-4.002, 8.005, 4.245], [0.006, 1.971, 5.621], [-0.064, 6.028, 5.659], [-8.0, 10.024, 5.674], [-8.007, 14.008, 5.665], [-3.984, 6.003, 5.73], [-3.904, 9.985, 5.669], [-2.023, 2.0, 6.945], [-5.918, 9.993, 6.993], [-10.019, 13.938, 7.044], [-10.026, 10.009, 7.073], [-5.941, 6.024, 7.202], [-2.012, 5.978, 7.204], [1.878, 4.0, 8.222], [-5.982, 11.976, 8.297], [-5.841, 8.088, 8.495], [-2.008, 3.891, 8.437], [-1.889, 8.009, 8.745], [-10.054, 12.04, 8.745], [3.668, 3.814, 9.716], [0.216, 7.504, 10.183], [-4.224, 8.68, 10.262], [-4.808, 12.422, 10.354], [0.952, 3.788, 10.443], [-6.456, 10.956, 10.51], [-8.713, 13.236, 10.874], [-6.574, 8.618, 11.083], [-1.465, 3.743, 11.099], [0.84, 1.296, 11.228], [-1.585, 6.089, 11.202], [-8.714, 10.787, 11.193], [-4.028, 5.849, 11.332], [-2.337, 8.158, 11.47], [-4.43, 10.463, 11.685], [0.554, 5.679, 11.689], [2.835, 3.283, 11.726], [-6.73, 12.822, 11.858], [-5.993, 6.658, 12.45], [-10.671, 11.304, 12.554], [-1.047, 1.803, 12.571], [-3.345, 4.062, 12.623], [-8.295, 8.985, 12.692], [-5.701, 9.2, 13.361], [-0.795, 4.374, 13.392], [-3.285, 6.857, 13.408], [-8.068, 11.594, 13.456], [1.563, 1.991, 13.473], [1.618, 4.455, 14.092], [-0.827, 6.846, 14.032], [-3.207, 9.295, 14.058], [-5.583, 11.623, 14.177], [-8.003, 14.062, 14.152], [-0.398, 2.449, 15.033], [-2.802, 4.842, 14.998], [-5.21, 7.272, 14.994], [-7.605, 9.666, 15.072], [-10.004, 12.046, 15.07], [3.504, 3.952, 15.488], [1.09, 6.352, 15.45], [-1.309, 8.765, 15.422], [-3.681, 11.165, 15.498], [-6.112, 13.543, 15.505], [1.504, 1.932, 16.606], [-0.927, 4.332, 16.618], [-3.31, 6.759, 16.568], [-5.682, 9.159, 16.605], [-8.134, 11.542, 16.68], [1.578, 4.434, 17.014], [-0.82, 6.866, 17.006], [-3.176, 9.269, 17.023], [-5.604, 11.661, 17.074], [-8.024, 14.054, 17.076], [-0.38, 2.386, 17.99], [-2.817, 4.87, 17.982], [-5.158, 7.261, 17.976], [-7.565, 9.637, 18.036], [-10.049, 12.064, 18.087], [3.476, 3.967, 18.692], [1.088, 6.357, 18.604], [-1.267, 8.809, 18.656], [-3.634, 11.182, 18.672], [-6.075, 13.582, 18.679], [0.892, 3.801, 19.44], [-1.516, 6.229, 19.453], [-3.846, 8.651, 19.493], [-6.245, 11.016, 19.488], [-8.694, 13.416, 19.49]]}}], "notes_on_the_results": {"notes": ["at hole barriers under 0.00 eV the Fermi level is inside r²SCAN's own valence band, whose holes may hold the barrier up", "the search could add or remove atoms at the chemical potentials given, as if from a reservoir, and the interface energy includes what that gained; had the two crystals been their only source, with pure elements left over, the same cells would give 2.73 J/m², or less if those elements reacted in turn"]}, "run_times": ["structure search with the learned potential PET-MAD, 3 runs (173 to 237 atoms): 1,135 to 1,488 s each on 16 vCPUs (AMD EPYC).", "r²SCAN relaxation in our DFT code, 2 runs (173 to 174 atoms): 284 to 736 s each on 16 vCPUs (Intel Xeon).", "r²SCAN single point in our DFT code (173 atoms): 440 s on 60 vCPUs (AMD EPYC).", "r²SCAN single point in our DFT code (174 atoms): 256 s on 16 vCPUs (AMD EPYC)."]}